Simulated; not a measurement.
{"subject": "2H-MoSe₂ with Cl on 1% of the Se sites (3.2×10²⁰ cm⁻³)", "series": ["Dopants on 1% of the Se sites of 2H-MoSe₂ (3.2×10²⁰ cm⁻³)", "Cl on Se in 2H-MoSe₂"], "host": {"name": "2H-MoSe₂", "space_group": "P6_3/mmc", "conventional_vectors_ang": {"a": [3.305, 0.0, 0.0], "b": [-1.653, 2.863, 0.0], "c": [0.0, 0.0, 13.093]}, "about": "Its lattice was relaxed beforehand in our DFT code, with r²SCAN+rVV10. It's the bulk layered crystal, and not a monolayer. Where the cell has several layers, only one holds a dopant.", "conduction_edge_at": "0.54 of the way from Γ to K", "valence_edge_at": "Γ"}, "cell": {"about": "One neutral dopant in a periodic cell with the undoped lattice, so the dopants form an ordered array, all of them substitutional, with no pairs, clusters or compensating defects. It doesn't show whether so much can be dissolved, or how much of it would be active in a real sample. In particular, one neutral dopant can't form a negative DX centre by taking another's electron.", "formula": "Mo50Se99Cl", "nearest_dopants_apart_ang": 13.1, "vectors_ang": [[0.0, 0.0, -13.093], [8.263, -14.313, 0.0], [-16.527, 0.0, 0.0]]}, "structure": {"method": "r²SCAN+rVV10 in VASP 6.6.1 (our patched build), on a k-mesh of 3×3×3, through Γ, with our own optimiser. PBEsol first relaxed 6 starts with no symmetry in a cell of 72 atoms: the dopant on its site, with its neighbours moved out or in, with a bond broken in either of two ways, and shaken. r²SCAN+rVV10 then relaxed the lowest few there, each with the symmetry that it nearly had, and the best once more with no symmetry and a bond stretched. The lowest, and up to three others that might be lower at this concentration, were then relaxed in this cell. A form with less symmetry is taken only if it's lower by about 0.03 eV. In r²SCAN+rVV10, a dopant whose valence differs from the replaced atom's began with a moment, and unless one is given lost it, or was lower without it. A hybrid's own relaxation, which wasn't run, might trap a carrier that this leaves free.", "site": "Se site, beside 3 Mo", "point_group": "3m", "keeps_the_site's_symmetry": true, "dopant's_move_ang": 0.06, "bonds_ang": ["Mo 2.496", "Mo 2.496", "Mo 2.496"], "the_replaced_atom's_bonds_ang": ["Mo 2.530", "Mo 2.530", "Mo 2.530"], "atoms_near_the_dopant_ang": ["Cl 0.000 0.000 0.000", "Mo 1.661 -0.959 1.598", "Mo -1.661 -0.959 1.598", "Mo 0.000 1.918 1.598", "Se 0.000 0.000 3.256", "Se -3.303 -0.003 -0.070", "Se 3.303 -0.003 -0.070", "Se 1.655 -2.859 -0.070", "Se -1.655 -2.859 -0.070", "Se -1.649 2.862 -0.070", "Se 1.649 2.862 -0.070", "Se 1.650 -0.953 -3.287", "Se -1.650 -0.953 -3.287", "Se 0.000 1.905 -3.287", "Mo 0.000 -3.798 1.596", "Mo -3.289 1.899 1.596", "Mo 3.289 1.899 1.596"], "other_forms": [{"energy_over_it_eV": -0.02, "site": "Se site, beside 3 Mo", "point_group": "m", "keeps_the_site's_symmetry": false, "dopant's_move_ang": 0.1, "bonds_ang": ["Mo 2.498", "Mo 2.498", "Mo 2.700"]}], "notes": ["Another site or form lies close, and the other methods might prefer it."]}, "lattice_strain": {"no_result": "It's left out, as this cell's k-mesh is too coarse. "}, "bands": {"method": "Each method is a self-consistent run in VASP 6.6.1 (our patched build) on the structure above, with a Gaussian smearing of 0.08 eV and no spin–orbit coupling. Our own script unfolds its orbitals by projecting them on the host's Bloch states. A doped cell's band edge is where most of the weight of the host's edge state has gone, so the dopant's own states may lie in the gap beyond it. Where the dopant splits degenerate states, an edge or valley is the mean of those that fold onto one k-point of the cell. Changes are from the same cell with no dopant, and an edge's own shift is against the mean potential at the cores of the host's atoms beyond the dopant's neighbours. A share on an atom is that of the weight within all the atoms' spheres. Carriers count as free where over half of their orbital (or 35%, if that gives a whole number of them) lies on the host's few states nearest the edge, or nearly all on its nearest dozen, and the edge itself holds some. Two filled orbitals that share one such state evenly count as one. The plane waves reach 330 eV, with the PAW files Cl_GW, Mo_sv and Se_GW. The undoped host's Fermi surface for that many carriers comes from fine k-meshes of its primitive cell, in the same method, at 0 K, and gives the rigid bands' values. The unfolded band's shift and slope at one pair of k-points then give the values with the dopant, and those with the same carriers in a uniform background in its place. Those points lie away from the array's Bragg planes, on HSE06's surface for the nearest of 0.5, 1, 2 or 3 carriers in the cell. An ordered array also slows an orbital just by mixing in the host's states that it folds nearby, as a random alloy wouldn't. So the slope is divided by that which the same mixture of up to 14 of the nearest would have in the rigid bands. The Fermi level and the edges keep the array's repulsion between those states, except among nearly level ones, whose mean is taken. The optical mass is ne²/ε₀ωp², with ωp unscreened, so a measured plasma edge lies lower by about √ε∞. It has no enhancement by phonons. None of these functionals has the carriers' dynamical screening, which narrows a real doped crystal's gap, and only the hybrid has part of their exchange. Levels are from the doped cell's valence edge, and their ranges are over the k-points that were run. The dopant's own are the states with over a quarter of their weight on it, within the energies that were looked at. For these levels, an edge that isn't well defined is taken as the undoped cell's, aligned by the potential at the cores, or, in a cell with no free carriers or partly filled band, as its lowest empty level, if that is higher.", "known_error": "The masses missed our check against measured plasma energies: for 10 pairs of host and dopant, HSE06's median error was 32%, and the meta-GGAs' 19 to 34%. In HSE06, Mo in In₂O₃ got no mass, and counts as a miss. P in Ge was within 1%, Sn in In₂O₃ about 10% too light, C in GaAs 45% too heavy, and Nb in SrTiO₃ 65% too light. Two labs' masses for Al in ZnO themselves differ by a factor of 1.8. The rise of the absorption edge, or of the Fermi level over the valence edge, missed our check: for 10 donors in oxides and GaN, HSE06's was always above the measured one, by a median of 0.24 eV, or 82%, and the meta-GGAs' by 0.23 to 0.29 eV. It had the right order in 39 of the 41 pairs of one lab's samples that differ by over 0.05 eV. The gap's narrowing by carriers missed our check: for Si in β-Ga₂O₃ and Zn in GaAs, HSE06 gave only about 12% of that inferred from measurements, and the meta-GGAs about 5%. Which of a dopant's carriers are bound, and its own levels, weren't checked against measurements, and one dopant in a cell can't be a mixture of charge states. Mo on 6.25% of In₂O₃'s In sites has no free electrons here in HSE06, though measured Mo-doped films have 2 to 5×10²⁰ cm⁻³. In our tests on F in ZnO and Al in Si, a cutoff of 620 eV with finer grids moved the meta-GGAs' change of gap, Fermi level and mass by at most 1%. For Al in 54 atoms of Si, a finer k-mesh moved HSE06's by 3%, 1% and under 1%. The array's shape matters. For 147 dopants in two shapes of cell, scaled to one concentration, r²SCAN's change of gap differed by a median of 0.012 eV (28% of it), and for one in ten by over 0.04 eV, or more than its own size. Between two shapes of cell, for 120 donors and acceptors in r²SCAN, the dopant's effect on the Fermi level differed by a median of 0.006 eV (2% of its depth), and for one in ten by over 0.04 eV (9%). Its effect on the mass differed by under 4% of the mass for nine in ten. ", "r²SCAN, a meta-GGA": {"k_mesh": "3×3×3, through Γ", "spin": "It was started with a moment, and the array's moments are all parallel. An edge's level is the two spins' mean.", "outcome": "Each dopant gives 1 free electron to the host's conduction band, or 3.2×10²⁰ cm⁻³.", "moment_bohr_magnetons": {"cell": 0.36, "in_the_dopant's_sphere": 0.01, "in_its_neighbours'": 0.28}, "undoped_gap_eV": 0.998, "gap_change_eV": -0.024, "conduction_edge": {"shift_eV": -0.036, "weight_kept_percent": 84, "on_the_dopant_percent": 1.5, "split_in_the_majority_spin_between": [{"shift_eV": -0.059, "weight_percent": 66}, {"shift_eV": 0.017, "weight_percent": 28}], "minority_spin_over_majority_eV": 0.021}, "valence_edge": {"shift_eV": -0.012, "weight_kept_percent": 99, "on_the_dopant_percent": 0.1, "minority_spin_over_majority_eV": 0.006}, "next_valleys": [{"band": "conduction", "at": "0.25 of the way from K to H", "from_the_edge_when_undoped_eV": 0.179, "change_eV": 0.043}, {"band": "valence", "at": "K", "from_the_edge_when_undoped_eV": 0.323, "change_eV": -0.005}], "free_electrons": {"undoped_in_a_uniform_background": {"gap_change_eV": -0.001, "fermi_level_above_the_conduction_edge_eV": 0.083, "optical_mass_in_electron_masses": 0.633, "unscreened_plasma_energy_eV": 0.838}, "undoped_with_rigid_bands": {"fermi_level_above_the_conduction_edge_eV": 0.083, "optical_mass_in_electron_masses": 0.636, "optical_mass_by_axis": {"across c": 0.668, "along c": 0.581}, "unscreened_plasma_energy_eV": 0.837, "states_at_the_fermi_level_per_eV_cm3": 6.1e+21}, "rigid_bands'_change_with_spin_orbit_coupling": {"fermi_level's_depth_eV": 0.0, "optical_mass_percent": 0}}, "band_at_the_fermi_surface": {"slope_over_the_undoped_band's": 1.01, "with_only_the_seven_nearest_put_down_to_the_array": 0.97, "with_the_array's_own_slowing": 0.86, "weight_kept_percent": 81, "on_the_dopant_percent": 1.0, "mostly_in_its_shell": "p", "on_the_replaced_atom_when_undoped_percent": 0.2}, "notes": ["It's given no Fermi level with the dopant, since in such layered cells the sampled k-points often disagree with the cell's own k-mesh. Its mass rests on the same points, and so is uncertain."]}, "TASK, a meta-GGA made for band gaps": {"k_mesh": "3×3×3, through Γ", "spin": "It was started with a moment, and the array's moments are all parallel. An edge's level is the two spins' mean.", "outcome": "The dopant mixes so strongly with the host's conduction band that its electrons are neither clearly free nor clearly bound, so they are given no number, Fermi level or mass.", "moment_bohr_magnetons": {"cell": 0.95, "in_the_dopant's_sphere": 0.03, "in_its_neighbours'": 0.9}, "undoped_gap_eV": 1.223, "conduction_edge": {"note": "It isn't well defined, since the dopant spreads its weight over levels that lie well apart.", "split_in_the_majority_spin_between": [{"shift_eV": -0.112, "weight_percent": 38}, {"shift_eV": 0.007, "weight_percent": 48}, {"shift_eV": 0.105, "weight_percent": 11}]}, "valence_edge": {"shift_eV": -0.011, "weight_kept_percent": 99, "on_the_dopant_percent": 0.1, "minority_spin_over_majority_eV": 0.018}, "next_valleys": [{"band": "conduction", "at": "0.25 of the way from K to H", "from_the_edge_when_undoped_eV": 0.032, "change_eV": null}, {"band": "valence", "at": "K", "from_the_edge_when_undoped_eV": 0.33, "change_eV": -0.004}], "impurity_bands_in_the_gap": [{"spin": "majority", "mean_eV": 1.16, "range_eV": [1.09, 1.21], "filled_percent": 48, "on_the_dopant_percent": 5, "on_its_neighbours_percent": 54, "can_hold_electrons": 2}], "energies_looked_at_eV": [-1.2, 1.9]}, "LAK, a meta-GGA made for gaps and bonding": {"k_mesh": "3×3×3, through Γ", "spin": "It was started with a moment, and the array's moments are all parallel. An edge's level is the two spins' mean.", "outcome": "The dopant mixes so strongly with the host's conduction band that its electrons are neither clearly free nor clearly bound, so they are given no number, Fermi level or mass.", "moment_bohr_magnetons": {"cell": 0.84, "in_the_dopant's_sphere": 0.02, "in_its_neighbours'": 0.82}, "undoped_gap_eV": 1.063, "gap_change_eV": -0.016, "conduction_edge": {"shift_eV": -0.028, "weight_kept_percent": 85, "on_the_dopant_percent": 1.3, "split_in_the_majority_spin_between": [{"shift_eV": -0.095, "weight_percent": 48}, {"shift_eV": 0.011, "weight_percent": 40}], "minority_spin_over_majority_eV": 0.034}, "valence_edge": {"shift_eV": -0.012, "weight_kept_percent": 99, "on_the_dopant_percent": 0.1, "minority_spin_over_majority_eV": 0.017}, "next_valleys": [{"band": "conduction", "at": "0.25 of the way from K to H", "from_the_edge_when_undoped_eV": 0.172, "change_eV": 0.038}, {"band": "valence", "at": "K", "from_the_edge_when_undoped_eV": 0.315, "change_eV": -0.005}]}, "no_result": {"HSE06": "It wasn't run in this cell."}}, "run_times": ["PBEsol relaxation of a doped cell in VASP, 6 runs (72 atoms): 499 to 1,674 s each on 8 vCPUs (AMD EPYC, Intel Xeon).", "r²SCAN+rVV10 relaxation of a doped cell in VASP, 6 runs (72 to 150 atoms): 1,393 to 14,661 s each on 32 vCPUs (AMD EPYC, Intel Xeon).", "r²SCAN bands of the doped cell in VASP, 2 runs (150 atoms): 6,611 to 6,818 s each on 32 vCPUs (AMD EPYC, Intel Xeon).", "r²SCAN bands of the undoped cell in VASP (150 atoms): 2,317 s on 32 vCPUs (AMD EPYC).", "r²SCAN bands of the undoped cell with carriers in a uniform background in VASP (150 atoms): 3,875 s on 32 vCPUs (AMD EPYC).", "TASK bands of the doped cell in VASP (150 atoms): 7,576 s on 32 vCPUs (AMD EPYC).", "TASK bands of the undoped cell in VASP (150 atoms): 2,219 s on 32 vCPUs (AMD EPYC).", "LAK bands of the doped cell in VASP (150 atoms): 7,201 s on 32 vCPUs (Intel Xeon).", "LAK bands of the undoped cell in VASP (150 atoms): 3,992 s on 32 vCPUs (Intel Xeon).", "r²SCAN+rVV10 stress of the doped cell in VASP (150 atoms): 9,330 s on 32 vCPUs (Intel Xeon).", "r²SCAN+rVV10 stress of the undoped cell in VASP (150 atoms): 3,152 s on 32 vCPUs (AMD EPYC)."]}